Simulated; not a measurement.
{"formula": "BiCuPdSe3", "space_group": "P2_12_12_1", "property": "point defect", "of": {"defect": "Cu vacancy"}, "method": {"name": "DD-RSH-CAM supercell at one k-point, with the atoms held where r²SCAN left them after a search in PBEsol, and corrected for its size", "program": "VASP 6.6.1, with our DFT code for the band gap and the permittivities, and pydefect 0.10.1 for the correction"}, "notes": ["This method can miss carriers that trap themselves on low-spin Co in its oxides, so it may miss one on Pd here, and a shallow level may in truth be deep.", "A shallow level's depth isn't the hybrid's own, since the model takes its mass and permittivity from the study in r²SCAN.", "The remaining notes are on the crystal's structure and ground state.", "r²SCAN puts Cu's and Ag's filled d levels too high, so such a compound's gap is typically 0.6 to 1.1 eV too narrow, and can close."], "caution": "Some of these results are doubtful; see the notes after them.", "structure": {"cell": {"a": 5.125, "b": 8.054, "c": 13.437}, "sites": [["Bi", "4a", 0.0879, 0.1216, 0.1326], ["Cu", "4a", 0.0301, 0.1147, 0.4393], ["Pd", "4a", 0.0068, 0.6342, 0.7503], ["Se", "4a", 0.2284, 0.1331, 0.9124], ["Se", "4a", 0.2331, 0.6331, 0.9142], ["Se", "4a", 0.2463, 0.3822, 0.7026]], "relaxed_in": "r²SCAN", "starting_structure": "a measured one from the Crystallography Open Database"}, "values": {"host_band_gap_eV": 1.03, "stable_charges": [0, -1], "transition_levels": [{"charges": "0/-1", "above_valence_band_eV": 0.01, "below_conduction_band_eV": 1.02, "kind": "shallow acceptor"}]}, "ground_state": {"method": "r²SCAN", "program": "our DFT code", "energy_above_hull_meV_per_atom": 0, "magnetic_order": "none"}, "notes_on_the_results": {"notes": ["Those differ slightly, which adds to the error of any difference between the runs, and can by itself fail a check.", "Charges from +1 to −1 were calculated, in a supercell of 48 atoms whose images lie 9.5 Å apart. There, at one mean-value k-point, away from Γ, VASP relaxed six defect structures with PBEsol, and then, with r²SCAN, the best at each charge that the defect held. A relaxation stops, often at its first step in the second functional, once it is predicted to gain under 4 meV more in the first or 8 meV in the second, and that gain is counted. One that runs out of steps may have up to 50 meV left. The size correction (after Kumagai and Oba) uses a static permittivity of 29 to 35 by axis, from our DFT code's perturbation theory with r²SCAN. That functional gives this crystal a direct gap of only 0.53 eV, so the permittivity is a rough one, from a coarse k-mesh that avoids the points of high symmetry.", "VASP then ran DD-RSH-CAM on two of the defect's structures and on the perfect cell, with the atoms held. Those are the states that were stable in r²SCAN or might become so, and the hybrid hasn't tested any other charge. The valence-band top is the perfect cell's highest level, moved by r²SCAN's step from its k-point to the true top, and the gap of 1.0 eV is DD-RSH-CAM's by our DFT code. These values leave out spin–orbit coupling, which narrows the ground state's gap by 0.09 eV. DD-RSH-CAM's share of exact exchange falls from 100% at short range to 4% at long range, which is the inverse of the crystal's electronic permittivity, and is half way between at 0.4 Å. Where a band edge is made of d levels whose shell isn't full, DD-RSH-CAM's gap can be far too wide: by 1 to 3 eV in the monoxides from MnO to NiO (Liu et al., 2020, J. Phys.: Condens. Matter 32, 015502). In our tests it is 0.7 eV too wide in TiO₂, whose shell is empty, and in LiCoO₂, whose cobalt has no moment, it is 6.5 eV where HSE06 gives 4.2. In our tests DD-RSH-CAM gives Cu₂O its measured gap, but makes those of CuCl, CuBr and CuI 0.5 to 0.8 eV too wide.", "As the Fermi level rises through the gap, the defect's charge goes from 0 to −1. (0/−1) is shallow: no deeper state of its hole was found, and a hydrogen-like model with a calculated band mass of 0.86 free-electron masses binds it by roughly 0.012 eV. No positive state was found to be stable in the gap.", "Counting from the valence-band top, the study from r²SCAN's energies, in HSE06's gap of 1.0 eV, has (0/−1) shallow, about 0.012 eV from the valence-band top by a hydrogen-like model.", "At a charge of −1, its 4 nearest Se (at first 2.39 Å away) move about 0.05 Å inwards.", "In DD-RSH-CAM some of the charge is in a band at a charge of 0, so that state is left out.", "These further numbers aren't settled. A state at a charge of 0 isn't counted, since some of the charge is in a band. If it is counted, then by DD-RSH-CAM's own states, at 0 and −1, (0/−1) lies 0.17 eV above the valence-band top. The energy of so spread a hole depends on the cell. At its one k-point, the perfect crystal's highest filled level lies 0.07 eV below the valence-band top, and the hole gains up to 0.09 eV by exchange with itself.", "The remaining notes are on the crystal's structure and ground state.", "The ground state's band edges weren't searched for again with spin–orbit coupling, so its gap with that may be too wide."], "on_the_method": {"known_error": "This sort of defect wasn't checked systematically, but donors' levels deeper than 0.1 eV were 0.4 eV from measured ones on average, and anion vacancies' 0.2 eV."}}, "run_times": {"this_property": ["Our DFT code, r²SCAN DFPT permittivity and Born charges with their ground state (24 atoms, 72 k-points, 200-point k-mesh for the density and further k-points of its own for the field's response): 13 min on 16 vCPUs (AMD EPYC).", "Our DFT code, RPA@r²SCAN dielectric matrix at one q-point with its ground state (24 atoms, 2 k-points, 2,314 empty bands, 100 eV screening cutoff): 81 s on 16 vCPUs (AMD EPYC).", "Our DFT code, DD-RSH-CAM single point (24 atoms, 30 k-points): 6.5 min on 32 vCPUs (AMD EPYC).", "Our DFT code, DD-RSH-CAM's screened stand-in single point with band energies (24 atoms, 30 k-points, bands at 9 k-points): 13 min on 32 vCPUs (AMD EPYC).", "Our DFT code, HSE06 single point with band energies (24 atoms, 30 k-points, bands at 9 k-points): 12 min on 32 vCPUs (AMD EPYC).", "Our DFT code, r²SCAN single point with band energies (24 atoms, 54 k-points, bands at 4 k-points): 23 s on 16 vCPUs (AMD EPYC).", "Our DFT code, r²SCAN DFPT permittivity and Born charges with their ground state (24 atoms, 30 k-points): 36 min on 16 vCPUs (AMD EPYC).", "Our DFT code, r²SCAN DFPT Γ-point phonons with their ground state (24 atoms, 30 k-points): 6.2 h on 16 vCPUs (AMD EPYC).", "pydefect, finite-size charge corrections, 6 runs: 2 s each on 4 vCPUs (AMD EPYC), summing to 12 s.", "Its runs, timed or not, include those on the perfect crystal, and the semilocal search for the defect's structures."]}}